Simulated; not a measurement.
{"formula": "Cs3Mg2CdF9", "space_group": "P-3m1", "property": "relaxed structure and formation energy", "method": {"name": "r²SCAN", "program": "dft", "known_error": "On oxides and halides in our tests, it missed measured formation enthalpies by 0.07 eV per atom and volumes by 1% on average. Its competing phases and elements may have used any of our builds. Put on one zero, their energies agreed within 0.13 meV per atom in nine of ten, but about one magnetic run in fifty ended in another state."}, "notes": ["A learned potential took the relaxation's first steps, and DFT finished it. No distortion of lower symmetry was looked for, except any that an order of spins or orbitals brings, so the crystal may be unstable against one.", "The hull is built from a list of measured and predicted phases of these elements, in the same method. Most of those were relaxed by a learned potential and then loosely by DFT, which in a few left the potential's cell as it was.", "A label such as Cs1 counts that element's sites, in the structure's order.", "The formation energy is relative to bcc Cs, hcp Mg, hcp Cd and F₂ molecules.", "Our list of phases has no other structure of this formula, so none was compared.", "The gap of a halide in r²SCAN is typically 25 to 35% too narrow, by our tests."], "structure": {"cell": {"a": 6.039, "c": 7.413}, "sites": [["Cs", "1a", 0, 0, 0], ["Cs", "2d", "1/3", "2/3", 0.3355], ["Mg", "2d", "1/3", "2/3", 0.8442], ["Cd", "1b", 0, 0, 0.5], ["F", "3e", 0.5, 0, 0], ["F", "6i", 0.176, 0.824, 0.6806]], "relaxed_in": "r²SCAN", "before_relaxation": {"source": "a calculated one from the Alexandria database", "space_group": "P-3m1", "cell": {"a": 6.127, "c": 7.524}, "sites": [["Cs", "1a", 0, 0, 0], ["Cs", "2d", "1/3", "2/3", 0.3351], ["Mg", "2d", "1/3", "2/3", 0.844], ["Cd", "1b", 0, 0, 0.5], ["F", "3e", 0.5, 0, 0], ["F", "6i", 0.1759, 0.8241, 0.6808]]}}, "values": {"formation_energy_eV_per_atom": -3.227, "energy_above_hull_meV_per_atom": 26, "cohesive_energy_eV_per_atom": 4.19, "band_gap_eV": 6.08, "gap_is_direct": false, "least_direct_gap_eV": 6.15, "density_g_per_cm3": 5.18, "volume_Å3_per_atom": 15.61, "magnetic_order": "none", "dimensions_of_bonding": 3, "is_polar": false, "nearest_neighbours_Å": {"Mg–F": 2.04, "Cd–F": 2.28, "Cs–F": 3.0}, "neighbours": {"Cs1": "12 F (6 at 3.00 and 6 at 3.02 Å) [CsF₁₂ cuboctahedron]", "Cs2": "12 F (6 at 3.02 and 6 at 3.04 Å) [CsF₁₂ cuboctahedron]", "Mg": "6 F (3 at 2.04 and 3 at 2.09 Å) [MgF₆ octahedron]", "Cd": "6 F at 2.28 Å [CdF₆ octahedron]", "F1": "2 Mg at 2.09 Å (180° apart) and 4 Cs (2 at 3.02 and 2 at 3.04 Å)", "F2": "1 Mg at 2.04 Å, 1 Cd at 2.28 Å and 4 Cs (1 at 3.00, 2 at 3.02 and 1 at 3.04 Å)"}, "shortest_distances_of_other_pairs_Å": {"Cs–Mg": 3.64, "Cs–Cd": 3.69}, "lowest_mixture_of_other_formulas": [{"formula": "Cs4Mg3CdF12", "space_group": "R-3m", "share_of_atoms": 0.889, "formation_energy_eV_per_atom": -3.318, "structure_is_by_analogy": true}, {"formula": "CsCdF3", "space_group": "Pm-3m", "share_of_atoms": 0.111, "formation_energy_eV_per_atom": -2.729, "structure_is_from": "the Materials Project"}], "energy_above_that_mixture_meV_per_atom": 26}, "notes_on_the_results": {"notes": ["Through its 6 F, Mg shares corners with 3 Mg (Mg–F–Mg 180°) and 3 Cd. Through its 6 F, Cd shares corners with 6 Mg. That count leaves out Cs.", "No moments survive from a start with parallel spins.", "The band gap is indirect, from a point near k = (0.19, 0, 0.45) to Γ. The least direct gap lies at Γ. Here k is in the reciprocal axes of the conventional cell."]}, "run_times": {"relaxation_and_ground_state": ["The learned potential PET-MAD, first guess at the structure, which DFT may not use (15 atoms): 12 s on 4 vCPUs (AMD EPYC).", "r²SCAN single point, 2 runs (15 atoms): 8 s (36 k-points, spin-polarised) and 10 s (144 k-points) on 4 vCPUs (Intel Xeon).", "r²SCAN relaxation (15 atoms, 36 k-points, 4 steps): 9 s on 4 vCPUs (Intel Xeon).", "r²SCAN single point with band energies, 3 runs (15 atoms, 36 k-points): from 8 s (bands at 12 k-points) to 13 s (bands at 38 k-points) on 4 vCPUs (Intel Xeon), summing to 33 s.", "Together these used 4.8 vCPU-minutes."]}}